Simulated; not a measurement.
{"formula": "BaCu2O2", "space_group": "I4_1/amd", "property": "Seebeck coefficient against doping and temperature", "of": {"carriers": "electrons"}, "method": {"name": "Boltzmann equation at a constant relaxation time, on r²SCAN's bands with spin–orbit coupling", "program": "The DFT code and BoltzTraP2 26.3.1", "known_error": "In our only tests with gaps over 1 eV in r²SCAN, on three oxides and TiCoSb, whose gaps reach 2.2 eV, it fell short of all 14 measured coefficients, typically by a third."}, "notes": ["BoltzTraP2 interpolated the bands from 74 k-points that symmetry leaves distinct, and misses further points near the edges by about 1 meV.", "Each mass is that of one parabolic band with as many electrons and the same conductivity or Seebeck coefficient.", "The values without an axis are for grains of all orientations side by side.", "While one sign of carrier conducts, the coefficient depends on how the relaxation time changes with energy, and not on its length. The second set of values has scattering in proportion to the density of states, which in doped crystals missed measurements by more, nearly always falling short, and sometimes had the wrong sign.", "The highest power factor is sought among the dopings of 10¹⁷ to 10²¹ per cm³ that give the coefficient the carriers' own sign, and leave the Fermi level within 0.5 eV of the gap.", "Doping only moves the Fermi level in the static crystal's bands, which is crude at 10²¹ per cm³. Phonon drag and polarons are left out, and whether the crystal can be so doped or so heated isn't calculated.", "The remaining notes are on the crystal's structure and ground state.", "r²SCAN puts Cu's and Ag's filled d levels too high, so such a compound's gap is typically 0.8 to 1.5 eV too narrow, and can close."], "caution": "Some of these results are doubtful; see the notes after them.", "structure": {"origin_choice": 2, "cell": {"a": 5.729, "c": 10.034}, "sites": [["Ba", "4a", 0, 0.75, 0.125], ["Cu", "8d", 0, 0, 0.5], ["O", "8e", 0, 0.25, 0.1372]], "relaxed_in": "r²SCAN", "starting_structure": "a measured one from the Crystallography Open Database"}, "values": {"net_doping_per_cm3": [1e+18, 1e+19, 1e+20, 1e+21], "seebeck_coefficient_microvolt_per_K": {"300 K": [-379, -190, -57, null], "600 K": [-469, -275, -108, null], "900 K": [-524, -328, -149, null]}, "seebeck_coefficient_with_scattering_by_density_of_states_microvolt_per_K": {"300 K": [-328, -148, -34, null], "600 K": [-419, -226, -71, null], "900 K": [-471, -276, -104, null]}, "seebeck_coefficient_by_axis_microvolt_per_K": {"a": {"300 K": [-378, -190, -57, null], "600 K": [-469, -274, -108, null], "900 K": [-523, -327, -148, null]}, "c": {"300 K": [-381, -193, -59, null], "600 K": [-473, -278, -111, null], "900 K": [-529, -333, -154, null]}}, "conductivity_over_relaxation_time_1e18_per_ohm_m_s": {"300 K": [0.074, 0.73, 6.8, null], "600 K": [0.071, 0.71, 6.7, null], "900 K": [0.068, 0.68, 6.5, null]}, "conductivity_over_relaxation_time_by_axis_1e18_per_ohm_m_s": {"a": {"300 K": [0.095, 0.93, 8.6, null], "600 K": [0.09, 0.9, 8.4, null], "900 K": [0.086, 0.86, 8.2, null]}, "c": {"300 K": [0.034, 0.33, 3.2, null], "600 K": [0.033, 0.33, 3.2, null], "900 K": [0.032, 0.32, 3.1, null]}}, "undoped_seebeck_coefficient_microvolt_per_K": {"900 K": -767}, "undoped_seebeck_coefficient_with_scattering_by_density_of_states_microvolt_per_K": {"900 K": -874}, "undoped_seebeck_coefficient_by_axis_microvolt_per_K": {"a": {"900 K": -842}, "c": {"900 K": -445}}, "undoped_conductivity_over_relaxation_time_1e18_per_ohm_m_s": {"900 K": 0.00059}, "undoped_conductivity_over_relaxation_time_by_axis_1e18_per_ohm_m_s": {"a": {"900 K": 0.00072}, "c": {"900 K": 0.00034}}, "undoped_carriers_of_each_sign_per_cm3": {"900 K": 8000000000000000.0}, "fermi_level_above_the_conduction_band_bottom_eV": {"300 K": [-0.05, 0.02, 0.18, null], "600 K": [-0.15, -0.02, 0.17, null], "900 K": [-0.28, -0.09, 0.14, null]}, "conductivity_mass_in_electron_masses": {"300 K": [0.38, 0.38, 0.41, null], "600 K": [0.4, 0.4, 0.42, null], "900 K": [0.41, 0.42, 0.44, null]}, "seebeck_mass_in_electron_masses": {"300 K": [0.41, 0.41, 0.42, null], "600 K": [0.41, 0.42, 0.43, null], "900 K": [0.42, 0.42, 0.43, null]}, "highest_power_factor_over_relaxation_time_1e10_W_per_m_K2_s": {"300 K": 2.9, "600 K": 8.0, "900 K": 14}, "doping_at_that_power_factor_per_cm3": {"300 K": 2e+19, "600 K": 7e+19, "900 K": 1e+20}, "seebeck_coefficient_at_that_power_factor_microvolt_per_K": {"300 K": -134, "600 K": -134, "900 K": -134}, "gap_of_these_bands_eV": 1.54}, "ground_state": {"method": "r²SCAN", "program": "dft", "energy_above_hull_meV_per_atom": 0, "magnetic_order": "none"}, "notes_on_the_results": {"notes": ["The bands have a gap of 1.54 eV, against a gap of 1.58 eV without spin–orbit coupling.", "Within 0.3 eV of their bottom, the conduction bands have minima at Γ (one valley).", "The undoped values hang on the gap, and the coefficient above all on the assumption that electrons and holes have the same relaxation time. At 900 K they hold only for a perfect crystal, since a real one's defects can outnumber so few carriers. At 900 K the coefficient can be tens of μV/K off, since the sums count no state over 18 kT from the Fermi level. At 300 and 600 K the gap is too wide for the sums to give them.", "A null Seebeck coefficient at one doping is where the Fermi level would lie over 0.5 eV beyond the gap, which wasn't calculated."]}, "run_times": {"this_property": ["r²SCAN+SOC single point with band energies, 3 runs (10 atoms, 75 k-points): from 15 s (bands at 25 k-points) to 25 s (bands at 30 k-points) on 16 vCPUs (AMD EPYC), summing to 63 s.", "BoltzTraP2, band interpolation and Boltzmann transport (10 atoms, 12 bands, 74 irreducible k-points): 6 s on 4 vCPUs (AMD EPYC).", "BoltzTraP2, band interpolation and search for valleys (10 atoms, 12 bands, 74 irreducible k-points): 3 s on 4 vCPUs (AMD EPYC).", "Together these used 17 vCPU-minutes."]}}